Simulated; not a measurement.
{"formula": "La2RuZn16", "space_group": "R3m", "property": "optical response and colour of a metal", "method": {"name": "r²SCAN", "program": "dft", "known_error": "In our tests on 21 metals, its reflectance near 633 nm missed the measured one by 4 percentage points in the median, but by 19 to 28 in copper, TiN and AuAl₂, and in an earlier test by 38 in VN."}, "notes": ["The spectrum is that of independent particles, without local fields or spin–orbit coupling. The free electrons' damping isn't calculated, but taken as 0.1 eV. The transitions between bands are smeared by 0.1 eV, and their lifetimes, which would smooth peaks and dips, are left out.", "A reflectance is a flat surface's at normal incidence, and the colour is that of its mirror reflection in daylight. They and ε are means over polarisations. The film is free-standing and has that mean ε, and the sunlight is AM1.5G. The sphere is far smaller than the wavelength, and a value for a range is a mean over photon energy.", "r²SCAN misplaces the f levels of La, so the transitions from or to them are unreliable.", "The lowest plasmon is taken as the first energy at which ε₁ rises through zero with an ε₂ under 2, or under 5 if that zero is sharp. The strongest peak of energy loss can lie far higher. Over 8 eV ε₁ often grazes zero, so the plasmon can be many eV wide, and another zero could have counted. Its energy hasn't been tested against measurement."], "values": {"unscreened_plasma_energy_of_free_electrons_eV": 2.76, "polarisation_of_plasmon_and_onset": "none, as they are those of the mean ε", "lowest_plasmon_eV": 12.82, "interband_onset_eV": null, "reflectance_percent": {"450 nm": 59, "550 nm": 64, "633 nm": 65, "650 nm": 65}, "permittivity_at_633_nm": {"ε1": -8.9, "ε2": 25}, "interband_ε2": {"0.5 eV": 118, "0.75 eV": 73, "1 eV": 54, "1.25 eV": 39, "1.5 eV": 33, "2 eV": 25, "3 eV": 13, "5 eV": 8.8}, "plasmonic_quality_−ε1/ε2_at_633_nm": 0.35, "colour_CIELAB": {"L*": 84, "a*": -1, "b*": 4, "C*": 4}, "sunlight_absorbed_by_an_opaque_piece_percent": 34, "daylight_through_a_10_nm_film_percent": 19, "width_of_hyperbolic_range_eV": 0.0, "absorption_of_a_small_sphere_in_water_um2_per_um3": {"400 to 700 nm": 15, "700 to 1350 nm": 3.9}, "mean_interband_ε2_from_800_to_2500_nm": 58}, "structure": {"cell": {"a": 9.024, "c": 13.125}, "sites": [["La", "3a", 0, 0, 0], ["La", "3a", 0, 0, 0.3294], ["Ru", "3a", 0, 0, 0.5575], ["Zn", "3a", 0, 0, 0.7567], ["Zn", "9b", 0.1636, 0.8364, 0.4904], ["Zn", "9b", 0.1673, 0.8327, 0.1463], ["Zn", "9b", 0.1694, 0.8306, 0.8389], ["Zn", "18c", 0.0522, 0.3856, 0.3229]], "relaxed_in": "r²SCAN", "starting_structure": "a calculated one from the Alexandria database"}, "ground_state": {"method": "r²SCAN", "program": "dft", "energy_above_hull_meV_per_atom": 15, "magnetic_order": "none"}, "notes_on_the_results": {"notes": ["The free electrons' plasma energy is 2.76 eV (2.7 across c and 2.8 along c). The mean ε₁ first rises through zero at 0.11 eV, but with an ε₂ of 563 that is too damped to count as a plasmon. The lowest zero that is sharp, or has little loss, is the plasmon at 12.82 eV.", "The mean ε₂ of the transitions between bands is already over 1 at 0.3 eV, the lowest energy that is looked at, so no onset is given. A clear window, in which it stays under 1 just above the plasmon, is looked for only where the plasmon lies under 5 eV.", "At 633 nm, depending on the polarisation, it reflects 62% across c and 70% along c, a contrast of 7 points by the unrounded values.", "The absorption of a small sphere of it in water has no strong, clear peak between 0.5 and 5 eV, but rises to 61 μm² per μm³ by 5 eV. The sphere's plasmon needs ε₁ near −3.5 and a small ε₂."]}, "run_times": {"this_property": ["r²SCAN single point with independent-particle optics (19 atoms, 200 k-points, 238 bands, k·p interpolation between the k-points): 4.5 min on 4 vCPUs (AMD EPYC)."]}}